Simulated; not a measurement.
{"formula": "Tl2PtNp3O12", "space_group": "R-3m", "property": "relaxed structure and formation energy", "method": {"name": "r²SCAN", "program": "dft", "known_error": "On compounds of Pa to Cm in our tests, with or without rVV10, it missed over 50 measured formation enthalpies by 0.07 to 0.08 eV per atom and 147 volumes by 2.2% on average."}, "notes": ["A learned potential took the relaxation's first steps, and DFT finished it. No distortion of lower symmetry was looked for, except any that an order of spins or orbitals brings, so the crystal may be unstable against one.", "The values with spin–orbit coupling rest on a further run, with no atom moved and the spins started along c. All the others leave it out. With Pa to Cm we haven't tested the coupling's effect on the formation energy against measurement, and it can differ much between functionals and between programs.", "The hull is built from a list of measured and predicted phases of these elements, in the same method. Most of those were relaxed by a learned potential and then loosely by DFT, which in a few left the potential's cell as it was.", "In our tests the cohesive energies of 22 transition metals missed by 0.4 eV per atom on average, and a compound carries its elements' errors in proportion.", "In our tests the cohesive energies of Th to Cm missed by up to 1 eV per atom.", "Without spin–orbit coupling, which lowers free atoms of Tl, Pb, Bi and Po, the cohesive energy is too high.", "A label such as O1 counts that element's sites, in the structure's order.", "The formation energy is relative to hcp Tl, fcc Pt, α-Np and O₂ molecules.", "Our list of phases has no other structure of this formula, so none was compared.", "A partly filled 5f shell has several states in r²SCAN, and a calculation can end in one that is up to 0.1 eV per atom above the lowest, with another gap and another ranking of the magnetic orders.", "The moments on neptunium are the spins alone, without the orbital moment, which opposes the spin and is usually as large or larger. The real moments on neptunium, and their order, may be quite different, or they may vanish.", "Neptunium has no stable isotope, so this crystal is radioactive.", "With spin–orbit coupling a gap in r²SCAN is usually too narrow, so it needn't be nearer the real one than the gap without.", "r²SCAN can choose the wrong magnetic order, or give one to a crystal that really has none."], "caution": "Some of these results are doubtful; see the notes after them.", "values": {"formation_energy_eV_per_atom": -2.229, "energy_above_hull_meV_per_atom": 80, "cohesive_energy_eV_per_atom": 5.4, "band_gap_eV": 1.37, "gap_is_direct": false, "least_direct_gap_eV": 1.38, "density_g_per_cm3": 7.98, "volume_Å3_per_atom": 17.43, "magnetic_order": "ferrimagnetic", "kind_of_order_is_decided_in_this_method": false, "net_moment_μB_per_formula_unit": 1.0, "formation_energy_with_spin_orbit_eV_per_atom": -2.263, "band_gap_with_spin_orbit_eV": 1.18, "dimensions_of_bonding": 3, "is_polar": false, "nearest_neighbours_Å": {"Pt–O": 1.98, "Np–O": 1.99, "Tl–O": 3.11}, "neighbours": {"Tl": "9 O (3 at 3.11, 3 at 3.13 and 3 at 3.62 Å) [6 more O at 4.05 Å]", "Pt": "6 O at 1.98 Å [PtO₆ octahedron, angles 86 to 94°]", "Np": "6 O (2 at 1.99 and 4 at 2.10 Å) [NpO₆ octahedron]", "O1": "1 Pt at 1.98 Å, 1 Np at 1.99 Å and 1 Tl at 3.11 Å", "O2": "2 Np at 2.10 Å (138° apart) and 2 Tl at 3.13 and 3.62 Å"}, "shortest_distances_of_other_pairs_Å": {"Pt–Np": 3.73, "Tl–Np": 3.88, "Np–Np": 3.91}, "lowest_mixture_of_other_formulas": [{"formula": "Np2O5", "space_group": "C2/c", "share_of_atoms": 0.389, "formation_energy_eV_per_atom": -3.315, "structure_is_from": "the Materials Project"}, {"formula": "Tl2Np2O7", "space_group": "Imma", "share_of_atoms": 0.306, "formation_energy_eV_per_atom": -2.484, "structure_is_by_analogy": true}, {"formula": "Tl2Pt2O7", "space_group": "Fd-3m", "share_of_atoms": 0.306, "formation_energy_eV_per_atom": -0.852, "structure_is_from": "the Materials Project"}], "energy_above_that_mixture_meV_per_atom": 80}, "structure": {"cell": {"a": 7.814, "c": 17.8}, "sites": [["Tl", "6c", 0, 0, 0.3441], ["Pt", "3a", 0, 0, 0], ["Np", "9d", 0.5, 0, 0.5], ["O", "18h", 0.123, 0.877, 0.94], ["O", "18h", 0.1241, 0.8759, 0.1959]], "relaxed_in": "r²SCAN", "before_relaxation": {"source": "a calculated one from the Alexandria database", "space_group": "R-3m", "cell": {"a": 7.87, "c": 18.105}, "sites": [["Tl", "6c", 0, 0, 0.3441], ["Pt", "3a", 0, 0, 0], ["Np", "9d", 0.5, 0, 0.5], ["O", "18h", 0.1228, 0.8772, 0.9391], ["O", "18h", 0.1242, 0.8758, 0.1951]]}}, "notes_on_the_results": {"notes": ["Through its 9 O, Tl shares faces with 3 Np, edges with 3 Tl, and corners with 3 Pt and 6 Np. Through its 6 O, Pt shares corners with 6 Tl and 6 Np. Through its 6 O, Np shares faces with 2 Tl, and corners with 4 Tl, 2 Pt and 4 Np (Np–O–Np 138°).", "The magnetic order is undecided, since the lowest states are too close to rank with confidence.", "The gap depends on the order: in r²SCAN and on the same k-points, another state, with opposed spins and no net moment, has a gap that is 0.07 eV wider.", "The band gap runs from the top of the valence bands at the zone-boundary point k = (0, 0, 1.5) in the minority spin to the bottom of the conduction bands at the zone-boundary point k = (0, 0, 1.5) in the other. The least direct gap within one spin lies at the zone-boundary point k = (0, 0, 1.5). r²SCAN puts the filled 5f levels of neptunium too high and the empty ones too low, so the real gap may be much wider than r²SCAN's, as it was by 1.5 to 2 eV in our tests of three dioxides. Here k is in the reciprocal axes of the conventional cell."]}, "run_times": {"relaxation_and_ground_state": ["The learned potential PET-OMat, first guess at the structure, which DFT may not use (18 atoms): 7 s on 4 vCPUs (Intel Xeon).", "r²SCAN single point, 6 runs (18 atoms): from 17 s (3×3×3 k-mesh, light settings) to 74 s (4×4×4 k-mesh, spin-polarised, light settings) on 4 vCPUs (Intel Xeon), summing to 4.4 min.", "r²SCAN single point, 10 runs (spin-polarised): from 10 s (36 atoms, 25 k-points, light settings) to 4.3 min (36 atoms, 32 k-points, light settings) on 16 vCPUs, summing to 13 min.", "r²SCAN relaxation, 5 runs (spin-polarised): from 27 s (18 atoms, 6×6×6 k-mesh, 2 steps) to 8.2 min (36 atoms, 108 k-points, 3 steps) on 16 vCPUs, summing to 13 min.", "r²SCAN single point with band energies, 3 runs (18 atoms, spin-polarised): from 31 s (24 k-points, bands at 12 k-points) to 2.3 min (6×6×6 k-mesh, bands at 91 k-points) on 16 vCPUs (Intel Xeon), summing to 4.4 min.", "r²SCAN+SOC single point with band energies, 2 runs (18 atoms, 24 k-points): 55 s (bands at 12 k-points) and 8.2 min (with a search for the band edges over many further k-points) on 16 vCPUs.", "Together these used 11 vCPU-hours."]}}